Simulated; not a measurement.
{"series": "The residual resistivity of CaSi (CrB type) as it loses its order", "what_changes": "the long-range chemical order, and lastly the lattice", "about": "These values are gathered from the members' own records, and the series may have further members that aren't given here. A pair of members is compared in the methods that have both. The methods disagree on it if two put it in opposite orders, each by more than any stated margin, and it's otherwise too close to tell if one is within that margin. Signs are counted likewise. A percentage is null where the mean size is within the margin. Agreement between methods doesn't show that they're right.", "quantities": [{"quantity": "the residual resistivity, in µΩ·cm", "methods_and_checks": [{"for": ["an order of 0.75"], "about": "The Kubo–Greenwood formula on plane-wave DFT in VASP, with our own extrapolation from an added scattering rate η to none, in three random supercells of about 200 sites, with their atoms at rest after relaxations by a learned potential and then PBEsol. The cells' scatter leaves a value unsure by several per cent or more, in all the methods alike, so close members' order is unsure. We didn't calculate whether a crystal would hold so much disorder. We compared about 680 of our results with about 3 defects for each 100 sites, in PBEsol, with the dilute limit by another method and program, which they needn't match exactly. In hosts with ample carriers, about 530 defects with no spin gave a median of 0.99 times that limit, with four fifths between 0.78 and 1.22 times, and all between 0.3 and 2.5. Another 70 weak scatterers, whose limit is under 5 µΩ·cm, gave 0.8 to 2.3 times, and 34 that were run with spin 0.2 to 1.9. In semimetals and other hosts with few carriers, 46 gave 0.1 to 3.3 times. That leaves out the cases that we call unresolved and ten whose guests lay in another place, and no larger amount was compared. The functionals share these errors, so their spread is no bound on them. This method narrowly passed its lab check on crystals. r²SCAN (or PBEsol, for three with moments) was off by a factor of 1.32 on average, where our limit for passing is 1.35, against the measured residual resistivities of 21 crystals with 2 to 26% of vacancies or solutes. It gave 0.6 to 1.3 times the measured value, but 3.5 times for one nitride whose perfect crystal is unstable. It put in the right order all ten pairs that differ only in amount, and whose measured values differ by over 20%. None had interstitials or exchanged atoms, and none was of NiAl, TiN, Ru, Mo, Rh or Ir."}, {"for": ["amorphous"], "about": "The Kubo–Greenwood formula on plane-wave DFT in VASP, with our own extrapolation from an added scattering rate η to none, in three glasses of about 140 atoms that a learned potential quenched, with their atoms at rest after relaxations by a learned potential and then PBEsol. The cells' scatter leaves a value unsure by several per cent or more, in all the methods alike, so close members' order is unsure. We haven't tested the size of the glass's cell, or the speed of its quench. This method missed its lab check on glasses. r²SCAN (or PBEsol, for one with moments) was off by a factor of 1.5 on average, where our limit for passing is 1.35, against the measured resistivities of 14 amorphous alloys of transition metals with Si, Al or N. It was too low for 12 of them, and sevenfold too low for the richest in Si. It also put two of Ti with Si in the wrong order, among three pairs that differ only in composition. All were of two elements, only one had N, and none had Cu, Ru, Rh, Ir, B, C, O or two transition metals."}], "members": [{"member": "an order of 0.75", "note": "Above about 300 µΩ·cm, localisation and the functionals' too small gaps matter, so the true value may be far higher. The perfect crystal has few or slow carriers, which so few k-points sample poorly, so with few or weak defects the value may be off severalfold. In the relaxation up to 31% of a cell's atoms on sites moved by over 0.6 Å, so the lattice has partly rebuilt itself, and the name says only how it began. A cell changed its shape by 3%, which a film's surroundings might not allow.", "r²SCAN": 694.0, "PBEsol": 536.0, "LDA": 535.0}, {"member": "amorphous", "note": "Above about 300 µΩ·cm, localisation and the functionals' too small gaps matter, so the true value may be far higher. It may even be an insulator, for which this method gives a finite value too.", "r²SCAN": 1140.0, "PBEsol": 908.0, "LDA": 903.0}], "agreement": {"margin": 2.0, "all methods": {"on_each_member's_sign": {"agree": 2, "disagree": 0}, "on_each_pair's_order": {"agree": 1, "disagree": 0}}, "PBEsol against r²SCAN": {"on_each_member's_sign": {"agree": 2, "disagree": 0}, "on_each_pair's_order": {"agree": 1, "disagree": 0}, "mean_difference": -195.0, "mean_absolute_difference_as_percent_of_the_mean_size": 21.3, "mean_absolute_difference_in_changes_between_members_as_percent_of_their_mean_size": 16.6}, "LDA against r²SCAN": {"on_each_member's_sign": {"agree": 2, "disagree": 0}, "on_each_pair's_order": {"agree": 1, "disagree": 0}, "mean_difference": -198.0, "mean_absolute_difference_as_percent_of_the_mean_size": 21.6, "mean_absolute_difference_in_changes_between_members_as_percent_of_their_mean_size": 17.5}}}]}